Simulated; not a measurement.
{"material": "amorphous Si₅₆N₄₄ at 2.608 g/cm³", "family": "covalent amorphous films", "design": {"base": "Si", "second": "N", "second_percent": 44, "third": null, "third_percent": 0, "fourth": null, "fourth_percent": 0, "packing": 93}, "nominal_atomic_percent": {"N": 44.0, "Si": 56.0}, "method": "One cell of this glass, which learned potentials quenched from the melt and DFT then relaxed. One cell's values scatter about the glass's. Springs hindered gas molecules from forming while it was hot, and where there is Si they also hinder any O from bonding to C or H. The density is an input. So fast a quench leaves far more dangling bonds than a real film has, and the composition may really crystallise or unmix. VASP then calculated the cells in r²SCAN+rVV10 at one k-point, without spin. A learned potential proposes how the ions follow a strain or a field, and directions in which it slides are pinned. That can leave one cell's modulus a fifth too high. The moduli are Voigt's averages, an upper bound. Neighbours are counted within 0.4 Å of the sum of their covalent radii but not across four-membered rings, and their means are over the atoms other than hydrogen. The mean bond length averages each kind of bond's median, and leaves out bonds to hydrogen. The formation energy is from the elements' crystals and molecules, with no correction. The electrons' responses are plain r²SCAN's. The spectrum is of independent electrons on a finer mesh, with the empty bands raised by HSE06's shift. The index is at 633 nm, from ε∞ in a finite field, with that spectrum's dispersion.", "check_against_measurements": {"summary": "Against measurements on deposited films, at their measured densities, this method's mean error, and its root-mean-square error in a change, were: Young's modulus 15% high and 31% (9 cases, and 4 with no value); index 31% high and 76% (10 cases, and 7 with no value); dielectric constant κ 4% low and 23% (13 cases, and 1 with no value). Over amorphous materials of all sorts, they were 1% high and 2% for 50 bond lengths, and 1% high and 13% for 53 coordination numbers. The index did no better than predicting no change. No formation energy or thermal conductivity was compared.", "properties": {"Young's modulus": {"bar": "missed, with an error in a change of 31%, against a bar of 22% and 143% for predicting no change", "least_change_taken_as_resolved": "37%"}, "dielectric constant κ": {"bar": "missed, with an error in a change of 23%, against a bar of 15% and 40% for predicting no change", "least_change_taken_as_resolved": "27%"}, "mean bond length": {"bar": "missed, with an error in a change of 2.7% among films, against a bar of 2% and 22% for predicting no change", "least_change_taken_as_resolved": "4%"}, "mean coordination number": {"bar": "missed, with an error in a change of 13% (15% among films), against a bar of 10% and 69% for predicting no change", "least_change_taken_as_resolved": "17%"}}, "failed": {"refractive index": "an error in a change of 76%, against a bar of 3.5% and 18% for predicting no change"}}, "atoms_in_the_cell": {"N": 44, "Si": 56}, "density_g_per_cm3": 2.608, "youngs_modulus_gpa": 183.619, "mean_coordination": 3.52, "mean_bond_length_angstrom": 1.915, "formation_energy_ev_per_atom": -0.714, "pressure_gpa": -3.787, "static_dielectric_constant": 9.715, "refractive_index": 2.811, "bulk_modulus_gpa": 118.163, "shear_modulus_gpa": 73.98, "electronic_dielectric_constant": 6.343, "hse06_gap_between_levels_at_gamma_ev": 1.283, "failures": [], "structure_from_the_learned_potential": {"cubic_cell_side_angstrom": 11.17, "positions_angstrom": {"N": [[7.784, 0.385, 10.365], [10.714, 6.32, 5.108], [2.382, 5.903, 5.209], [9.9, 10.925, 3.579], [2.798, 1.607, 3.257], [6.308, 7.764, 6.616], [9.119, 1.244, 8.102], [0.121, 5.773, 2.533], [0.656, 0.581, 8.371], [3.431, 10.045, 2.884], [4.682, 10.856, 9.604], [1.338, 8.118, 3.718], [1.415, 10.818, 4.653], [9.477, 9.745, 9.027], [0.814, 10.246, 1.917], [10.869, 1.598, 5.799], [4.987, 1.335, 7.381], [10.691, 7.528, 10.326], [7.085, 10.35, 7.75], [0.725, 1.474, 11.093], [9.022, 8.107, 6.734], [0.706, 3.514, 9.169], [0.533, 8.652, 8.005], [9.516, 9.918, 0.716], [4.323, 0.095, 5.028], [0.955, 3.578, 4.311], [3.928, 6.715, 7.325], [0.78, 9.973, 10.444], [2.473, 1.888, 6.147], [10.261, 10.485, 6.431], [6.307, 4.943, 7.96], [5.314, 1.012, 2.207], [4.403, 9.538, 7.519], [10.432, 6.002, 8.014], [3.913, 8.307, 5.001], [0.744, 4.206, 6.657], [3.05, 0.388, 0.554], [8.217, 5.466, 6.41], [9.804, 8.219, 2.866], [2.886, 1.794, 9.177], [4.53, 5.959, 10.063], [1.776, 6.09, 8.834], [3.505, 8.163, 9.9], [3.259, 4.038, 7.605]], "Si": [[9.257, 3.022, 1.33], [7.999, 8.044, 2.783], [10.268, 9.91, 2.315], [0.948, 2.721, 5.801], [2.787, 7.243, 4.172], [6.597, 6.074, 6.596], [3.536, 9.643, 9.041], [3.678, 0.483, 2.167], [9.611, 6.443, 6.521], [5.878, 4.967, 9.668], [1.737, 9.773, 3.285], [5.6, 2.84, 10.78], [7.8, 2.125, 10.686], [1.275, 10.123, 8.799], [8.338, 11.018, 8.825], [11.012, 7.19, 3.569], [9.744, 5.29, 1.758], [1.332, 11.06, 0.473], [6.897, 2.881, 5.175], [4.562, 9.718, 4.183], [4.591, 8.118, 6.601], [10.35, 4.504, 9.106], [10.849, 0.019, 4.913], [6.937, 0.289, 2.55], [7.442, 5.853, 2.187], [10.138, 9.185, 7.48], [0.368, 2.685, 1.111], [1.762, 2.972, 2.937], [9.827, 6.068, 10.785], [10.529, 0.78, 7.263], [5.761, 2.74, 1.934], [7.512, 6.174, 10.939], [10.361, 9.265, 10.491], [3.615, 5.268, 6.352], [5.245, 4.931, 2.728], [1.642, 4.493, 8.109], [5.487, 1.147, 5.725], [7.499, 9.011, 6.506], [3.975, 1.073, 10.356], [7.833, 10.42, 0.527], [1.167, 1.867, 9.466], [3.454, 2.243, 7.573], [2.717, 0.777, 4.845], [7.832, 2.369, 3.04], [6.778, 8.267, 0.544], [3.405, 6.68, 8.975], [5.434, 4.777, 5.022], [0.83, 5.12, 5.195], [0.352, 7.111, 8.822], [1.482, 4.992, 1.653], [5.416, 10.861, 8.031], [4.494, 7.379, 11.166], [7.592, 3.985, 7.181], [6.947, 9.678, 4.155], [3.488, 6.36, 1.99], [8.777, 2.832, 8.716]]}}, "structure_relaxed_by_dft": {"cubic_cell_side_angstrom": 11.17, "positions_angstrom": {"N": [[7.788, 0.389, 10.352], [10.719, 6.328, 5.102], [2.391, 5.913, 5.208], [9.902, 10.928, 3.567], [2.827, 1.614, 3.28], [6.297, 7.769, 6.603], [9.143, 1.251, 8.12], [0.157, 5.76, 2.553], [0.67, 0.565, 8.357], [3.431, 10.056, 2.895], [4.664, 10.876, 9.604], [1.342, 8.12, 3.708], [1.406, 10.825, 4.646], [9.477, 9.749, 9.014], [0.805, 10.235, 1.911], [10.87, 1.6, 5.798], [4.965, 1.345, 7.386], [10.682, 7.535, 10.313], [7.085, 10.375, 7.715], [0.691, 1.447, 11.076], [9.015, 8.115, 6.72], [0.665, 3.505, 9.144], [0.538, 8.657, 7.991], [9.502, 9.92, 0.706], [4.346, 0.1, 5.046], [0.972, 3.577, 4.307], [3.924, 6.711, 7.331], [0.774, 9.965, 10.436], [2.471, 1.894, 6.153], [10.25, 10.488, 6.422], [6.345, 4.958, 7.977], [5.316, 1.008, 2.212], [4.408, 9.53, 7.536], [10.43, 6.004, 7.997], [3.912, 8.317, 5.005], [0.759, 4.223, 6.646], [3.034, 0.406, 0.569], [8.215, 5.481, 6.388], [9.79, 8.216, 2.852], [2.867, 1.811, 9.195], [4.546, 5.971, 10.066], [1.772, 6.093, 8.84], [3.511, 8.168, 9.913], [3.247, 4.041, 7.619]], "Si": [[9.232, 3.005, 1.306], [7.974, 8.011, 2.764], [10.258, 9.899, 2.304], [0.943, 2.737, 5.791], [2.797, 7.246, 4.16], [6.586, 6.083, 6.598], [3.537, 9.642, 9.051], [3.674, 0.495, 2.183], [9.616, 6.452, 6.499], [5.892, 4.967, 9.689], [1.731, 9.772, 3.282], [5.58, 2.844, 10.799], [7.784, 2.124, 10.689], [1.275, 10.116, 8.796], [8.341, 11.023, 8.811], [11.013, 7.192, 3.561], [9.796, 5.276, 1.758], [1.32, 11.051, 0.472], [6.945, 2.863, 5.174], [4.565, 9.725, 4.184], [4.578, 8.116, 6.603], [10.326, 4.532, 9.105], [10.843, 0.025, 4.909], [6.936, 0.263, 2.541], [7.496, 5.789, 2.229], [10.135, 9.184, 7.47], [0.328, 2.598, 1.152], [1.775, 2.977, 2.916], [9.837, 6.077, 10.801], [10.537, 0.777, 7.261], [5.765, 2.748, 1.954], [7.528, 6.112, 11.001], [10.349, 9.265, 10.484], [3.602, 5.264, 6.356], [5.269, 4.92, 2.757], [1.628, 4.497, 8.119], [5.402, 1.252, 5.722], [7.488, 9.023, 6.481], [3.96, 1.091, 10.374], [7.809, 10.405, 0.502], [1.14, 1.864, 9.463], [3.429, 2.254, 7.593], [2.713, 0.776, 4.847], [7.841, 2.335, 3.029], [6.789, 8.271, 0.534], [3.406, 6.678, 8.985], [5.413, 4.72, 5.049], [0.841, 5.121, 5.17], [0.351, 7.116, 8.815], [1.553, 4.99, 1.674], [5.414, 10.864, 8.037], [4.501, 7.382, 0.018], [7.622, 4.008, 7.182], [6.952, 9.65, 4.13], [3.517, 6.373, 2.003], [8.77, 2.832, 8.719]]}}, "run_times": ["melt and quenches on learned NEPs in LAMMPS, and an anneal on PET-MAD-S 1.6, 6 runs (100 atoms): 4,778 to 4,847 s each on 4 vCPUs (AMD EPYC).", "r²SCAN+rVV10 relaxation in VASP, 6 runs (100 atoms): 322 to 794 s each on 16 vCPUs (AMD EPYC, Intel Xeon).", "r²SCAN response to a field in VASP, 4 runs (100 atoms): 1,231 to 2,166 s each on 16 vCPUs (AMD EPYC).", "r²SCAN+rVV10 force constants in VASP, 4 runs (100 atoms): 595 to 684 s each on 16 vCPUs (AMD EPYC).", "r²SCAN+rVV10 elastic constants in VASP, 6 runs (100 atoms): 564 to 804 s each on 16 vCPUs (AMD EPYC, Intel Xeon).", "HSE06 levels in VASP, 4 runs (100 atoms): 92 to 144 s each on 16 vCPUs (AMD EPYC).", "r²SCAN optical spectrum in VASP, 4 runs (100 atoms): 347 to 556 s each on 16 vCPUs (AMD EPYC).", "r²SCAN response to a field in VASP (again, by damped steps, as the Born charges had missed their sum rule) (100 atoms): 2,436 s on 16 vCPUs (Intel Xeon)."]}